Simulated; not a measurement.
{"formula": "CaPbGeCl6", "space_group": "P4_2nm", "property": "electric field gradients and quadrupole couplings", "method": {"name": "r²SCAN+rVV10", "program": "dft", "known_error": "In our tests on 74 crystals, 83 quadrupole couplings of various elements lay typically 10% from the measured ones, and within 25% four times in five, though small ones can be far off."}, "notes": ["The gradients are for atoms at rest. Vzz is the tensor's principal value of largest size. A coupling is the size of eQVzz/h, for the isotope's tabulated quadrupole moment Q (Stone, IAEA, INDC(NDS)-0833, 2021). A site's number counts its element's sites in the structure's order.", "Spin–orbit coupling is left out, which can move the gradients at and beside Pb. In our tests it moved some heavy elements' by next to nothing, and Bi's in Bi₂Se₃ by over half.", "We haven't compared a gradient at Pb with measurement, so the known error doesn't cover it.", "The remaining notes are on the crystal's structure and ground state.", "Without spin–orbit coupling, the gap in r²SCAN+rVV10 of a halide of Tl or Pb is typically about 10% too narrow.", "With spin–orbit coupling a gap in r²SCAN+rVV10 is usually too narrow, so it needn't be nearer the real one than the gap without."], "caution": "Some of these results are doubtful; see the notes after them.", "values": {"sites": {"Ca": {"Vzz_1e21_V_per_m2": 0.85, "asymmetry": 0.31, "isotope": "43Ca", "quadrupole_coupling_size_MHz": 0.839, "highest_NQR_line_MHz": 0.178}, "Pb": {"Vzz_1e21_V_per_m2": -5.74, "asymmetry": 0.65}, "Ge": {"Vzz_1e21_V_per_m2": -1.16, "asymmetry": 0.04, "isotope": "73Ge", "quadrupole_coupling_size_MHz": 5.48, "highest_NQR_line_MHz": 0.913}, "Cl1": {"Vzz_1e21_V_per_m2": 7.76, "asymmetry": 0.95, "Vzz_axis": "at 13° to its shortest bond (to Ge)", "isotope": "35Cl", "quadrupole_coupling_size_MHz": 15.3, "highest_NQR_line_MHz": 8.74}, "Cl2": {"Vzz_1e21_V_per_m2": -7.58, "asymmetry": 0.38, "Vzz_axis": "at right angles to c", "isotope": "35Cl", "quadrupole_coupling_size_MHz": 15.0, "highest_NQR_line_MHz": 7.66}, "Cl3": {"Vzz_1e21_V_per_m2": 8.36, "asymmetry": 0.98, "isotope": "35Cl", "quadrupole_coupling_size_MHz": 16.5, "highest_NQR_line_MHz": 9.49}}}, "structure": {"cell": {"a": 6.45, "c": 12.49}, "sites": [["Ca", "2a", 0, 0, 0], ["Pb", "2a", 0, 0, 0.333], ["Ge", "2a", 0, 0, 0.6671], ["Cl", "4c", 0.1863, 0.1863, 0.828], ["Cl", "4c", 0.2024, 0.2024, 0.5096], ["Cl", "4c", 0.2072, 0.2072, 0.1591]], "relaxed_in": "r²SCAN+rVV10", "starting_structure": "a calculated one from the Alexandria database"}, "ground_state": {"method": "r²SCAN+rVV10", "program": "dft", "energy_above_hull_meV_per_atom": 71, "magnetic_order": "none"}, "notes_on_the_results": {"notes": ["By Löwdin's projections, Cl1's p orbital along the axis of Vzz holds 1.71 electrons, and the two across it 1.88 each on average; Cl2's p orbital along the axis of Vzz holds 1.93 electrons, and the two across it 1.77 each on average; Cl3's p orbital along the axis of Vzz holds 1.71 electrons, and the two across it 1.88 each on average. These counts move charge from anions to cations, so they compare only between sites with like neighbours, and to about 0.03 electron. In our tests an imbalance of under 0.2 electron followed the gradient poorly.", "Where the asymmetry is near 1, Vzz's sign and axis say little."]}, "run_times": {"this_property": ["r²SCAN+rVV10 single point with electric field gradients (18 atoms, 72 k-points): 47 s on 4 vCPUs (Intel Xeon).", "r²SCAN+rVV10 single point (18 atoms, 72 k-points): 70 s on 4 vCPUs (Intel Xeon).", "Together these used 7.8 vCPU-minutes."]}}